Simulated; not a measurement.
{"formula": "NaAsF6", "space_group": "Fm-3m", "property": "Seebeck coefficient against doping and temperature", "of": {"carriers": "electrons"}, "method": {"name": "Boltzmann equation at a constant relaxation time, on r²SCAN's bands with spin–orbit coupling", "program": "The DFT code and BoltzTraP2 26.3.1", "known_error": "In our only tests with gaps over 1 eV in r²SCAN, on three oxides and TiCoSb, whose gaps reach 2.2 eV, it fell short of all 14 measured coefficients, typically by a third."}, "notes": ["BoltzTraP2 interpolated the bands from 30 k-points that symmetry leaves distinct, and misses further points near the edges by about 1 meV.", "Each mass is that of one parabolic band with as many electrons and the same conductivity or Seebeck coefficient.", "While one sign of carrier conducts, the coefficient depends on how the relaxation time changes with energy, and not on its length. The second set of values has scattering in proportion to the density of states, which in doped crystals missed measurements by more, nearly always falling short, and sometimes had the wrong sign.", "The highest power factor is sought among the dopings of 10¹⁷ to 10²¹ per cm³ that give the coefficient the carriers' own sign, and leave the Fermi level within 0.5 eV of the gap.", "Doping only moves the Fermi level in the static crystal's bands, which is crude at 10²¹ per cm³. Phonon drag and polarons are left out, and whether the crystal can be so doped or so heated isn't calculated.", "The remaining notes are on the crystal's structure and ground state.", "A real form can lie above another if it is made at high pressure or temperature. DFT can also misrank two forms, as r²SCAN puts rutile above anatase, and hcp Co above bcc.", "The gap of a halide in r²SCAN is typically 25 to 35% too narrow, by our tests."], "caution": "The crystal's structure or ground state is in some doubt; see the notes after the results.", "values": {"net_doping_per_cm3": [1e+18, 1e+19, 1e+20, 1e+21], "seebeck_coefficient_microvolt_per_K": {"300 K": [-476, -281, -112, -28], "600 K": [-567, -370, -184, -54], "900 K": [-621, -423, -232, -78]}, "seebeck_coefficient_with_scattering_by_density_of_states_microvolt_per_K": {"300 K": [-425, -233, -77, -9], "600 K": [-515, -319, -137, -19], "900 K": [-566, -369, -179, -32]}, "conductivity_over_relaxation_time_1e18_per_ohm_m_s": {"300 K": [0.031, 0.31, 3.0, 24], "600 K": [0.03, 0.3, 2.9, 23], "900 K": [0.028, 0.28, 2.7, 22]}, "fermi_level_above_the_conduction_band_bottom_eV": {"300 K": [-0.08, -0.02, 0.08, 0.36], "600 K": [-0.21, -0.09, 0.05, 0.35], "900 K": [-0.37, -0.19, 0.01, 0.34]}, "conductivity_mass_in_electron_masses": {"300 K": [0.9, 0.91, 0.94, 1.2], "600 K": [0.95, 0.95, 0.98, 1.2], "900 K": [1.0, 1.0, 1.0, 1.3]}, "seebeck_mass_in_electron_masses": {"300 K": [0.88, 0.88, 0.89, 0.92], "600 K": [0.89, 0.89, 0.89, 0.92], "900 K": [0.9, 0.9, 0.9, 0.91]}, "highest_power_factor_over_relaxation_time_1e10_W_per_m_K2_s": {"300 K": 3.8, "600 K": 10, "900 K": 18}, "doping_at_that_power_factor_per_cm3": {"300 K": 7e+19, "600 K": 2e+20, "900 K": 3e+20}, "seebeck_coefficient_at_that_power_factor_microvolt_per_K": {"300 K": -131, "600 K": -140, "900 K": -146}, "gap_of_these_bands_eV": 6.54}, "structure": {"cell": {"a": 8.009}, "sites": [["Na", "4a", 0, 0, 0], ["As", "4b", 0.5, 0.5, 0.5], ["F", "24e", 0.2833, 0, 0]], "relaxed_in": "r²SCAN", "starting_structure": "a calculated one from the Materials Project"}, "ground_state": {"method": "r²SCAN", "program": "dft", "energy_above_hull_meV_per_atom": 10, "magnetic_order": "none"}, "notes_on_the_results": {"notes": ["The bands have a gap of 6.54 eV, against a gap of 6.55 eV without spin–orbit coupling.", "Within 0.3 eV of their bottom, the conduction bands have minima at Γ (one valley).", "The remaining notes are on the crystal's structure and ground state.", "The crystal lies 10 meV per atom above another structure of this formula, one from the Materials Project in space group R-3."]}, "run_times": {"this_property": ["r²SCAN+SOC single point with band energies (8 atoms, 4×4×4 k-mesh, bands at 20 k-points): 16 s on 4 vCPUs (Intel Xeon).", "r²SCAN+SOC single point with band energies (8 atoms, 4×4×4 k-mesh, bands at 38 k-points): 6 s on 16 vCPUs (Intel Xeon).", "BoltzTraP2, band interpolation and Boltzmann transport (8 atoms, 10 bands, 30 irreducible k-points): 5 s on 4 vCPUs (AMD EPYC).", "BoltzTraP2, band interpolation and search for valleys (8 atoms, 10 bands, 30 irreducible k-points): 2 s on 4 vCPUs (AMD EPYC).", "Together these used 3.1 vCPU-minutes."]}}